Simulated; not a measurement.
{"property": "core-level binding energies and their shifts (XPS)", "surface": "α-cristobalite SiO₂(101) with 4.9 single silanols per nm²", "species": "tBuOH (tert-butanol), adsorbed whole. No atom of it is within bonding distance of the surface. It donates 1 hydrogen bond and accepts 2 hydrogen bonds.", "structure_from": "r²SCAN+rVV10 in our DFT code relaxed it, after a search with a learned potential. It's the lowest structure found in which the adsorbate stays whole, and its reactions, which may lead lower, weren't searched for. In that functional it lies at -0.97 eV from the clean slab and the free adsorbate.", "series": ["Core levels after adsorption of water and the alcohols, ROH, on α-cristobalite SiO₂(101) with 4.9 single silanols per nm², changing the group R", "Core levels after adsorption of tBuOH on hydroxylated crystalline oxides, changing the oxide", "Core levels after adsorption of tBuOH on hydroxylated SiO₂, changing its form and face", "Core levels after adsorption of tBuOH on the metals, nitrides and oxides that meet in selective deposition, changing the surface"], "slab": "The slab was cut from the bulk crystal, with two sheets of tetrahedra. Its lowest layers are held at the bulk's places, and their cut bonds are capped with H. Its top was annealed with the learned potential PET-MAD-S 1.6, and r²SCAN+rVV10 then chose among several forms. Here its cell has 65 O, 32 Si, 26 H and 4 C in all, on 1.63 nm², which makes 0.61 of the added species per nm².", "definition": "A binding energy is the energy that takes one electron out of that atom's core shell, with the other electrons relaxed and the nuclei held, as in the main line of an X-ray photoelectron spectrum (XPS). It counts from the clean face's vacuum level, with the substrate's own lines held where they are on the clean face, as spectra are aligned in practice. A measured spectrum counts from the sample's Fermi level, and so lies several eV lower, so it's the distances between the lines here, the substrate's included, that compare with one. A shift is this line less the other, so that a positive one is a higher binding energy. Its initial-state part is the change in the depth of the shell's Kohn–Sham level without a hole, and its final-state part is the rest, which is negative where the hole is better screened. Satellites, multiplets and vibrations are left out.", "method": "Plane-wave PAW DFT in VASP 6.6.1, in r²SCAN, HSE06 and PBEsol, all on that one structure, with a cutoff of 450 eV, real-space projectors, Gaussian smearing of 0.05 eV, the Γ point, and the Coulomb kernel cut off across the vacuum. The PAW files are O, Si_GW, H and C. Each energy is the difference of two self-consistent total energies, with and without the hole (ΔSCF). The hole is spherical and has no spin, and the rest of the core is frozen. The runs have no spin. The electron leaves the slab. Our own classical correction turns the thin slab, with a hole in every cell, into a thick solid with one hole. It treats the hole as a charge in a layered dielectric (after Komsa and Pasquarello, Phys. Rev. Lett. 110, 095505, 2013), whose permittivity is the slab's own answer to a field in r²SCAN. With a hole the bands' fillings are held, with few or no empty bands, so VASP's warnings of too few bands and of their order are expected. The energy is minimised until a step gains under 3 meV, or for at most 16 steps (twice, if those still gain over 30), in PBEsol from the ground state's orbitals, and then in each other functional from the last one's. That aims at the state which grows out of the ground state, though where the hole pulls an empty level down, electrons can drift into it. Charges are Bader's, from critic2, and count the hole's own. They're only a rough guide to a shift, since a hole makes its atom's basin swell, and the border between two atoms of one element moves easily. So a species' gain of Bader electrons overstates what the hole draws from the slab, most of all where its atom is bonded to the surface. A bond here is a distance within about 0.4 Å of the sum of two covalent radii.", "scale": "The calculation gives only differences, so each functional is made to match one measured line of each element, which no shift depends on: O 1s at 539.9 eV in H2O gas (as given by Ozaki et al., 2016); C 1s at 290.84 eV in CH4 gas (as given by Wang and Chong, 2025); Si 2p3/2 at 107.1 eV in SiH4 gas (our estimate from the 107.3 eV that Ozaki et al., 2016 give for Si 2p, which we take for the doublet's centre).", "known_errors": "Our lab check was on OH, water and small molecules on oxides, half of them on TiO₂. r²SCAN missed 14 measured shifts between two lines of one element in one sample by 0.30 eV on average, or 11% of their mean size (HSE06 by 0.31 eV and PBEsol by 0.29 eV), and by 1.1 at most, and had the right sign in 14 of the 14 of 0.2 eV or more. It missed 4 distances between lines of unlike elements by 0.34 eV on average, or 0.16% (HSE06 by 0.26 eV and PBEsol by 0.53 eV), and by 0.5 at most. That met our own marks. It had no case like this one, with such a species on this sort of substrate, so these values' errors may be larger. On the molecules by which we chose the PAW files, r²SCAN's shifts differed on average from those of all-electron PySCF, whose whole core relaxes, by 0.03 eV for O (2%; 8 molecules; 0.05 eV in the final-state part alone), 0.05 eV for C (1%; 10 molecules; 0.03 eV in the final-state part alone) and 0.18 eV for Si (7%; 6 molecules; 0.11 eV in the final-state part alone). In tests on a few insulators and semiconductors, a line moved by 0.03 eV on average and 0.16 at most with the holes twice as far apart, at the same coverage (21 holes, in PBEsol); by 0.03 eV on average and 0.10 at most with a thicker slab (9 holes, in PBEsol); by 0.01 eV on average and 0.08 at most with a finer k-mesh (15 holes, in PBEsol); by 0.03 eV on average and 0.13 at most with a cutoff of 600 eV and exact projectors (9 holes, in r²SCAN). Between our thin slabs of one compound, the distance of the substrate's own lines from each other varies by up to about 0.4 eV (0.7 in SrTiO₃). No shift of a surface species from a free molecule was checked against measurements, and such a one also has the error of the face's vacuum level. The lines are for this coverage, and include the field of the species in the other cells. In three PBEsol tests outside metals, a quarter of the coverage moved a line by 0.14 to 0.37 eV, or 14 to 27% of the species' change to the vacuum level. A line also depends on its structure: bonds 0.02 Å shorter moved one molecule's Hf 4f by 0.22 eV.", "substrate": {"about": "Its own lines are of a hole on one atom near the clean slab's middle, which is only 4 Å under its outermost atoms, moved by their initial-state shifts to the mean of that element's atoms there.", "binding_energy_eV": {"Si 2p3/2": {"r²SCAN": 108.64, "HSE06": 108.69, "PBEsol": 108.4}, "O 1s": {"r²SCAN": 537.97, "HSE06": 537.95, "PBEsol": 537.94}}, "electronic_permittivity_in_the_slab's_middle_in_r²SCAN": 2.2, "change_of_the_vacuum_level_from_the_clean_face's_in_r²SCAN_eV": -0.46}, "lines": [{"line": "O 1s", "atom": "O1", "which_is": "O in tBuOH (which has no bond to the surface), bonded to H and C", "atoms_like_it_with_itself": 1, "bond_lengths_ang": {"H": [0.98], "C": [1.46]}, "hydrogen_bonds": ["accepted from O, 1.74 Å from the H", "accepted from O, 1.76 Å from the H", "donated to O, 1.85 Å from the H"], "height_over_the_clean_face's_outermost_heavy_atom_ang": 1.0, "binding_energy_eV": {"r²SCAN": 538.44, "HSE06": 538.44, "PBEsol": 538.5}, "shifts": [{"from": "the substrate's own line", "eV": {"r²SCAN": 0.47, "HSE06": 0.49, "PBEsol": 0.56}, "initial-state_part_in_r²SCAN_eV": 0.44, "final-state_part_in_r²SCAN_eV": 0.03}, {"from": "free tBuOH's O bonded to H and C", "eV": {"r²SCAN": 0.16, "HSE06": 0.17, "PBEsol": 0.16}, "initial-state_part_in_r²SCAN_eV": 1.36, "final-state_part_in_r²SCAN_eV": -1.2}], "in_r²SCAN": {"bader_charge_without_and_with_the_hole_e": [-1.24, -0.76], "species'_gain_of_bader_electrons_with_the_hole": 0.13, "correction_for_the_hole's_images_already_included_eV": 2.23}}, {"line": "C 1s", "atom": "C2", "which_is": "C in tBuOH (which has no bond to the surface), bonded to O and 3 C", "atoms_like_it_with_itself": 1, "bond_lengths_ang": {"O": [1.46], "C": [1.52, 1.52, 1.52]}, "height_over_the_clean_face's_outermost_heavy_atom_ang": 2.3, "binding_energy_eV": {"r²SCAN": 292.47, "HSE06": 292.56, "PBEsol": 292.54}, "shifts": [{"from": "free tBuOH's C bonded to O and 3 C", "eV": {"r²SCAN": 0.27, "HSE06": 0.28, "PBEsol": 0.23}, "initial-state_part_in_r²SCAN_eV": 0.94, "final-state_part_in_r²SCAN_eV": -0.67}], "in_r²SCAN": {"bader_charge_without_and_with_the_hole_e": [0.47, -0.59], "species'_gain_of_bader_electrons_with_the_hole": 0.07, "correction_for_the_hole's_images_already_included_eV": 2.32}}, {"line": "C 1s", "atom": "C3", "which_is": "C in tBuOH (which has no bond to the surface), bonded to 3 H and C", "atoms_like_it_with_itself": 3, "bond_lengths_ang": {"H": [1.09, 1.09, 1.09], "C": [1.52]}, "height_over_the_clean_face's_outermost_heavy_atom_ang": 3.0, "binding_energy_eV": {"r²SCAN": 290.62, "HSE06": 290.64, "PBEsol": 290.62}, "shifts": [{"from": "free tBuOH's C bonded to 3 H and C", "eV": {"r²SCAN": 0.14, "HSE06": 0.14, "PBEsol": 0.11}, "initial-state_part_in_r²SCAN_eV": 0.71, "final-state_part_in_r²SCAN_eV": -0.57}], "in_r²SCAN": {"bader_charge_without_and_with_the_hole_e": [-0.01, -1.11], "species'_gain_of_bader_electrons_with_the_hole": 0.05, "range_of_the_like_atoms'_initial-state_shifts_from_this_one_eV": [-0.04, 0.02], "correction_for_the_hole's_images_already_included_eV": 2.37}}], "agreement_of_the_functionals": {"shifts_whose_sign_they_agree_on": 4, "shifts_whose_sign_they_disagree_on": 0, "their_mean_span": "0.05 eV, or 17% of the shifts' mean size"}, "clean_face's_top_atoms'_binding_energies_in_r²SCAN_eV": ["O bonded to H and Si, 0.3 Å deep: 538.52", "O bonded to 2 Si, 1.3 Å deep: 538.13", "O bonded to 2 Si, 1.9 Å deep: 538.04", "O bonded to 2 Si, 2.9 Å deep: 537.98"], "structure": {"about": "In Å, with z along the outward normal. The atoms with lines are numbered, and the rest of the species and the slab's nearest atoms follow.", "cell_ang": [[12.857, 0.0, 0.0], [-2.052, 12.692, 0.0], [0.0, 0.0, 23.0]], "atoms": ["O1 0.00 0.00 0.00", "C2 -0.35 -0.52 1.32", "C3 0.93 -0.92 2.03", "C -1.03 0.64 2.03", "C -1.29 -1.70 1.13", "H -1.31 0.34 3.04", "H -1.94 0.93 1.50", "H -0.37 1.50 2.09", "H -2.18 -1.40 0.58", "H -0.79 -2.50 0.57", "H -1.59 -2.11 2.10", "H 1.43 -1.74 1.50", "H 1.62 -0.08 2.10", "H 0.71 -1.27 3.04", "H 0.48 -0.70 -0.48", "H -1.27 0.92 -0.76", "H 1.09 1.30 -0.48", "O 1.76 -1.77 -1.27", "H 2.66 -1.55 -0.97", "O -1.90 1.42 -1.32", "O 1.76 1.92 -0.81", "O -1.22 -0.60 -2.88", "Si 1.65 -2.39 -2.79", "O -2.39 -2.95 -2.32", "O 0.12 -2.79 -3.06", "Si -2.07 0.78 -2.79"]}, "run_times": ["the ground state of a slab in VASP, in PBEsol and then r²SCAN and then HSE06, with its answer to a field (127 atoms): 1,335 s on 16 vCPUs (AMD EPYC).", "a core hole of a slab in VASP, in PBEsol and then r²SCAN and then HSE06, 3 runs (127 atoms): 724 to 845 s each on 16 vCPUs (AMD EPYC, Intel Xeon)."]}